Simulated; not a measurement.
{"property": "capture of carriers at a defect's level", "host": "germanium", "formula": "Ge", "space_group": "Fd-3m", "defect": "As on a site of Ge next to C on a site of Ge", "symbol": "As_Ge–C_Ge", "level": "(+1/0)", "series": ["Capture at the levels of As_Ge–C_Ge in germanium", "Capture at the (+1/0) level of As_Ge in germanium, alone and with a neighbouring defect", "Capture at the (+1/0) level of C_Ge in germanium, alone and with a neighbouring defect"], "method": "Every value is calculated by DFT, and not measured, in our plane-wave PAW DFT code. Each is under its method's name: the screened hybrid HSE06; DD-r²SCAN, which is r²SCAN with a share of 1/ε∞ = 0.065 of unscreened exact exchange; the middle-range hybrid HISS; or plain r²SCAN, whose gap is too narrow. The cell has 216 sites, on the measured lattice (at 298 K, doi:10.1107/S0021889875010965), with a shifted 2×2×2 k-mesh and smooth cutoffs centred on 390 eV (HSE06, DD-r²SCAN, HISS and r²SCAN). The defect's runs and the band edges take large frozen cores for Ge. Each charge's start came from a search of many sites, shapes and spins in r²SCAN and HSE06, on an earlier build. HSE06 relaxed those starts. To find two states that a downhill path joins, one charge's structure is then given the other charge and relaxed. Each method relaxed both states at those spins, and followed each along the line through the minima, with closed shells kept unpolarised. Lower electronic states were searched for at both minima's structures, and not at the other points. The points take a looser SCF tolerance than the default, which moved a test's energy by under 0.2 meV. Where the carrier leaves its orbital on the defect, the difference of the two curves is extended as a straight line. Levels have Kumagai and Oba's correction (Phys. Rev. B 89, 195205), and count from that method's own band edges. Cross-sections follow Alkauskas, Yan and Van de Walle (Phys. Rev. B 90, 075202), on each method's anharmonic curves. All take HSE06's electron–phonon coupling with the bands within 26 meV of the edge, uncorrected for the cell's charge, and a point charge's Sommerfeld factor at HSE06's harmonic mean mass. That analysis is by our own code. There is no spin–orbit coupling, dispersion term, vibrational entropy or narrowing of the gap by vibrations.", "lab_check": {"result": "This kind missed most of the marks that were set before it was compared with measurements. Only its levels passed. The figures are HSE06's, mostly for Si, Ge and GaN, and no gate oxide or silicon nitride was checked.", "levels": "Passed in HSE06 and DD-r²SCAN, and missed in the other two. 55 of 57 were found, and missed by 0.13 eV on average (10% of the gap), and by up to 0.67. DD-r²SCAN's missed by 0.13, HISS's by 0.18 and r²SCAN's by 0.28. Differences within a host missed by 0.14 eV, which is 90% of their mean size, though those over 0.2 eV had the right sign in 93% of pairs. The only three in oxides (Ga₂O₃ and ZnO) were all about 0.4 eV too shallow (34 to 71% of their depth). HSE06's gaps of GaN and AlN are 8% too narrow, and the other hybrids' 5 to 16% too wide. Oxides' gaps may be further off.", "relaxation_energies": "Missed. 20 were too large by 0.17 eV on average (53% of the measured mean), as an offset and not a factor, and the other hybrids' were larger still. In GaN about 0.07 eV of that comes from how the measured ones are defined. Changes within a host were good to 28%, and those over 0.1 eV had the right sign in 96% of pairs. Ten phonon energies were 37% too low, largely as they leave out the ions beyond the cell.", "light": "Missed. All 16 energies were too low, by 0.45 eV on average (17%; DD-r²SCAN's missed by 12% and HISS's by 11%) and by up to 1.3 in ZnO, though changes over 0.2 eV within a host all had the right sign. Ten widths in GaN were within 11% on average, but their order was unreliable.", "cross_sections": "Missed badly. 30 of 44 got a value. The 16 that release under three times their relaxation energy were off by a median factor of 10, and by up to 10⁵. The other 14 were off by a median factor of about 6,000, and by up to 10¹⁰ or more, nearly all too low, as were all 7 at attractive centres.", "barriers": "Missed. The cross-sections' own had a value for only 11, which missed by 0.02 eV on average, or as much as their size. Of the 16 classical barriers on the curves, 8 were under 0.1 eV, and the rest were 0.12 to 2.3 eV. So a high barrier or a small cross-section here doesn't show that the real capture is slow."}, "known_error": "A random sample, of 69 levels of 25 defects, was repeated in HSE06 in a cell about twice as large, at one k-point. In gaps over 2 eV the levels moved by 0.3% of the gap on average, the relaxation energies by 1.5% of their mean and the barriers by 5% of theirs. In narrower gaps those were 1.3%, 7% and 27%, the last mostly in a few cases. Cross-sections typically moved under twofold, but at worst by over 10⁵ (in Ge). By the later, fuller set of those repeats, about one in nine distances between the minima, and one in seven Huang–Rhys factors, moved by 10% or more. Searching 26 crossings in all coordinates changed their barriers by about 20% of their mean, and lowered 5 by over 0.1 eV. In a small cell, VASP's HSE06 repeated 172 sums of the two relaxation energies to 0.3% of their mean in the wider gaps, and to 0.5% in the narrower. In one more it ended in another electronic state, and was 55% higher. A barrier that rests on an extended curve is rough. Searching 61 defects again, with three times the random moves, found a lower state at 7 of their 183 stable charges (4%).", "definitions": "Q is the mass-weighted distance along the straight line from the higher charge's minimum (x = 0) to the lower's (x = 1). A charge's relaxation energy is its energy at the other's structure above its own minimum. Its phonon energy is from the cell's curvature along Q about that minimum, and its Huang–Rhys factor counts the phonons in its relaxation. A barrier on the curves is the least classical energy at which the two states meet, with the carrier at its band's edge. Tunnelling or a crossing off the line can make a real activation energy far lower, and a repulsive centre's field adds to it. Marcus's is (released − λ)²/4λ, for the mean relaxation energy λ, where the two are within twofold. A capture is inverted if it releases more than the final charge's relaxation energy. Light's energies are vertical ones, between the level and that band's edge. They're given where they lie in the gap and both charges keep the carrier on the defect, and don't show that it glows. A width is at half height, for a Gaussian. It takes one vibration along the line for all those in the cell, and so is narrower than they would give wherever soft and stiff ones both take part. A cross-section is for direct capture by many phonons alone, into one final structure, and is the coefficient over √(3kT/m), with the density-of-states mass. It leaves out capture through excited or hydrogen-like states, other vibrations, Auger capture and light, so a real one can be far larger. The carrier is taken to be in its band, though many oxides trap holes by themselves. A host's atom between the sites, with an empty site beside it, has sometimes just swung aside by about 1 Å, with its bonds whole. A small v is a vacancy.", "notes_with_values_in_HSE06_unless_they_name_another_method": ["Some of these results are doubtful; see the notes after them."], "band_gap_eV": {"HSE06": 0.79, "DD-r²SCAN": 0.7, "HISS": 1.06, "r²SCAN": 0.45}, "level_above_valence_band_eV": {"HSE06": 0.41, "DD-r²SCAN": 0.24, "HISS": 0.42, "r²SCAN": 0.14}, "distance_between_the_minima_u½Å": {"HSE06": 5.38, "DD-r²SCAN": 5.46, "HISS": 5.79, "r²SCAN": 5.29}, "longest_move_of_an_atom_Å": {"HSE06": 0.58, "DD-r²SCAN": 0.6, "HISS": 0.64, "r²SCAN": 0.58}, "states": [{"charge": 1, "net_spin_μB": 0, "structure_in_HSE06": "One As lies 0.34 Å from a 4-fold site of Ge, with 1 C at 2.09 Å and 3 Ge at 2.55 Å. One C lies on a 4-fold site of Ge, with 1 As at 2.09 Å and 3 Ge at 2.11 Å. Those two atoms are 2.09 Å apart.", "relaxation_energy_eV": {"HSE06": 0.71, "DD-r²SCAN": 0.58, "HISS": 0.83, "r²SCAN": 0.48}, "phonon_energy_meV": {"HSE06": 27, "DD-r²SCAN": 26, "HISS": 28, "r²SCAN": 25}, "Huang_Rhys_factor": {"HSE06": 27.0, "DD-r²SCAN": 23.0, "HISS": 29.0, "r²SCAN": 20.0}}, {"charge": 0, "net_spin_μB": 1, "structure_in_HSE06": "One As lies on a 4-fold site of Ge, with 3 Ge at 2.47 Å and 1 C at 2.88 Å. One C lies 0.57 Å from a 4-fold site of Ge, with 3 Ge at 2.00 Å. Those two atoms are 2.88 Å apart.", "relaxation_is_a_rough_one_from_an_extended_curve_in": "HSE06, DD-r²SCAN, HISS and r²SCAN", "relaxation_energy_eV": {"HSE06": 0.4, "DD-r²SCAN": 0.42, "HISS": 0.66, "r²SCAN": 0.33}, "phonon_energy_meV": {"HSE06": 13, "DD-r²SCAN": 13, "HISS": 16, "r²SCAN": 13}, "Huang_Rhys_factor": {"HSE06": 31.0, "DD-r²SCAN": 31.0, "HISS": 43.0, "r²SCAN": 26.0}}], "electron_capture": {"reaction": "As_Ge–C_Ge(+1) + e⁻ → As_Ge–C_Ge(0)", "centre": "attractive", "energy_released_eV": {"HSE06": 0.38, "DD-r²SCAN": 0.47, "HISS": 0.64, "r²SCAN": 0.31}, "barrier_rests_on_an_extended_curve_in": "HSE06, DD-r²SCAN, HISS and r²SCAN", "barrier_on_the_curves_eV": {"HSE06": 0.0, "DD-r²SCAN": 0.0, "HISS": 0.0, "r²SCAN": 0.0}, "Marcus's_barrier_eV": {"HSE06": 0.01, "DD-r²SCAN": 0.0, "HISS": 0.0, "r²SCAN": 0.01}, "no_cross_section": "No usable electron–phonon coupling was obtained."}, "hole_capture": {"reaction": "As_Ge–C_Ge(0) + h⁺ → As_Ge–C_Ge(+1)", "centre": "neutral", "energy_released_eV": {"HSE06": 0.41, "DD-r²SCAN": 0.24, "HISS": 0.42, "r²SCAN": 0.14}, "barrier_on_the_curves_eV": {"HSE06": 0.05, "DD-r²SCAN": 0.1, "HISS": 0.11, "r²SCAN": 0.1}, "Marcus's_barrier_eV": {"HSE06": 0.01, "DD-r²SCAN": 0.03, "HISS": 0.04, "r²SCAN": 0.04}, "doubts_on_the_cross_section": "The coupling along the line is very weak, as it is where symmetry forbids it, so other vibrations, or a band just past the edge, may carry the capture.", "direct_multiphonon_cross_section_at_300_K_cm²": {"HSE06": 6.9e-20, "DD-r²SCAN": 2.4e-20, "HISS": 1.1e-20, "r²SCAN": 2.7e-20}, "its_range_among_the_hybrids_in_decades": 0.8, "in_HSE06": {"coupling_eV_per_u½Å": 0.0002, "coupling_taken_at": "As_Ge–C_Ge(0)", "Sommerfeld_factor_at_300_K": 1.0, "coefficient_at_300_K_cm³_per_s": 1.3e-12, "cross_section_cm²": {"150 K": 2.1e-20, "450 K": 8.8e-20}, "its_activation_energy_near_300_K_eV": 0.02}}, "agreement_between_methods": {"the_level_lies": {"in the gap's upper half": "HSE06", "in the gap's lower half": "DD-r²SCAN, HISS and r²SCAN"}, "the_lower_barrier_on_the_curves_is": {"the electron's": "HSE06, DD-r²SCAN, HISS and r²SCAN"}, "the_electron's_capture_is": {"not inverted": "HSE06, HISS and r²SCAN", "inverted": "DD-r²SCAN"}, "the_hole's_capture_is": {"not inverted": "HSE06, DD-r²SCAN, HISS and r²SCAN"}, "range_of_λ_among_the_hybrids_as_percent_of_its_mean": 41}, "atoms_in_HSE06": {"orbital_that_takes_the_carrier": "By Löwdin's projections at x = 0.4 and one k-point, which can make like atoms differ, it has 27% on C1 (mostly p), 17% on As1 (mostly s), 6% on Ge4 (mostly p), 6% on Ge5 (mostly p) and 6% on Ge6 (mostly p), and 11% on the half of the atoms that is furthest from the defect.", "bonds_and_near_distances_that_change_most_Å_from_+1_to_0": ["As1–C1 2.094 → 2.881", "Ge3–C1 2.111 → 1.999", "Ge2–C1 2.110 → 1.999", "Ge1–C1 2.110 → 1.999", "Ge4–As1 2.549 → 2.467", "Ge6–As1 2.549 → 2.467"], "columns": "atom | place at x = 0, in Å from the defect's middle | move to x = 1, in Å | moments at x = 0 and 1, in μB", "nearest_atoms": ["As1 | 0.60 -0.60 0.60 | 0.12 -0.12 0.12 | 0.00 0.08", "C1 | -0.60 0.60 -0.60 | -0.34 0.34 -0.34 | 0.00 0.51", "Ge1 | -1.83 -0.61 -1.83 | -0.08 0.09 -0.08 | 0.00 0.03", "Ge2 | 0.61 1.83 -1.83 | -0.09 0.08 -0.08 | 0.00 0.03", "Ge3 | -1.83 1.83 0.61 | -0.08 0.08 -0.09 | 0.00 0.03", "Ge4 | -0.66 -2.17 2.17 | 0.12 -0.05 0.05 | 0.00 0.02", "Ge5 | 2.17 0.66 2.17 | 0.05 -0.12 0.05 | 0.00 0.02", "Ge6 | 2.17 -2.17 -0.66 | 0.05 -0.05 0.12 | 0.00 0.02"]}, "curves_in_HSE06": {"columns": "x | Q in u½Å | the cell's energy in eV above its own minimum, of As_Ge–C_Ge(+1) | of As_Ge–C_Ge(0). Brackets mark a point that the curve leaves out, as one charge's electrons are changing their state there or before it, and a dash one that wasn't obtained.", "points": ["-0.67 | -3.60 | 2.687 | (2.922)", "-0.55 | -2.93 | 1.469 | (1.717)", "-0.40 | -2.15 | 0.636 | (0.891)", "-0.30 | -1.59 | 0.301 | (0.555)", "0.00 | 0.00 | 0.000 | (0.221)", "0.20 | 1.08 | 0.073 | (0.198)", "0.40 | 2.15 | 0.230 | 0.142", "0.60 | 3.23 | 0.410 | 0.074", "0.80 | 4.30 | 0.579 | 0.021", "1.00 | 5.38 | 0.715 | 0.000", "1.51 | 8.14 | 1.023 | 0.169", "1.95 | 10.49 | (1.451) | 0.621", "2.40 | 12.89 | – | 1.416", "2.85 | 15.34 | – | 2.538"]}, "host_crystal": {"primitive_cell_Å": ["0.0000 2.8289 -2.8289", "-2.8285 -2.8288 0.0000", "0.0000 2.8289 2.8289"], "supercell_matrix": [[3, 6, 3], [3, 0, 3], [3, 0, -3]], "nearest_image_Å": 17, "means_over_directions_in_HSE06": {"optical_permittivity": 15.36, "static_permittivity": 15.4}, "masses_of_one_band_and_valley_in_HSE06": {"electron": {"density_of_states": 0.21, "harmonic_mean": 0.12}, "hole": {"density_of_states": 0.39, "harmonic_mean": 0.077}}}, "notes_on_the_results": {"notes_with_values_in_HSE06_unless_they_name_another_method": ["At the other charge's structure As_Ge–C_Ge(+1) has a lower electronic state than the one whose values are given: by 0.08 eV in HSE06 (net spin 0.5 μB), 0.14 eV in DD-r²SCAN (net spin 0.5 μB), 0.18 eV in HISS (net spin 0.5 μB) and 0.11 eV in r²SCAN (net spin 0.5 μB).", "In the search for starts this pair at +1 and 0 lay above its separated parts at every Fermi level, so there it isn't bound, and would last only while they can't move.", "In DD-r²SCAN and HISS an atom moves by over 0.6 Å, so one straight vibration describes the change only roughly."]}, "run_times": ["HSE06 relaxation and search for lower electronic states in our DFT code, 3 runs (216 atoms): 41 to 51 s each on one H100.", "HSE06 in our DFT code: both charges' relaxations, the points of both curves, and the searches for lower electronic states (216 atoms): 540 s on one H100.", "HSE06 relaxation of the perfect supercell, and band edges in the primitive cell, in our DFT code (216 atoms): 19 s on one H200.", "HSE06 electron–phonon couplings with the band edges in our DFT code (216 atoms): 237 s on one H100.", "DD-r²SCAN in our DFT code: both charges' relaxations, the points of both curves, and the searches for lower electronic states (216 atoms): 712 s on one H100.", "DD-r²SCAN relaxation of the perfect supercell, and band edges in the primitive cell, in our DFT code (216 atoms): 21 s on one H200.", "HISS in our DFT code: both charges' relaxations, the points of both curves, and the searches for lower electronic states (216 atoms): 687 s on one H100.", "HISS relaxation of the perfect supercell, and band edges in the primitive cell, in our DFT code (216 atoms): 32 s on one H200.", "r²SCAN in our DFT code: both charges' relaxations, the points of both curves, and the searches for lower electronic states (216 atoms): 4,075 s on 32 vCPUs (AMD EPYC 9755).", "r²SCAN relaxation of the perfect supercell, and band edges in the primitive cell, in our DFT code (216 atoms): 46 s on 32 vCPUs (AMD EPYC)."]}